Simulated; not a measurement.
{"material": "Pd(001) on WO₃(−101) (monoclinic tungsten trioxide structure)", "family": "metal films on oxides and halides", "design": {"metal": "Pd(001)", "substrate": "WO3(-101)"}, "interface": "Pd(001) on WO₃(−101) (monoclinic tungsten trioxide structure)", "metal_structure": "fcc", "model": "A clean film on a clean face, at 0 K. It is strained to a common cell with at least six of its atoms to a layer, and never to a smaller one or a multiple of that, even where the two lattices match, so it usually meets the face at many different sites. The work of adhesion is the work to part them, or twice the metal's surface energy if that is less. The contact angle follows from it by the Young–Dupré equation.", "method": "r²SCAN+rVV10 with PAW at 450 eV, in the DFT code. The learned potential PET-MAD searched for the face's reconstruction and the film's placing, and DFT relaxed the lowest that it found, with the ceramic's lower half held and the film's outer layers rigid. There is no dipole correction. Each material's crystal and surface energy, and an insulator's band edges, were calculated once beforehand, and aren't among this design's timed runs.", "check_against_measurements": {"summary": "The work of adhesion was compared with published wetting, mostly read at second hand (Harding 1970, Ogino 1973, Li 1992, Gladkikh 2015, and others). Nearly all is of liquid drops, whose works were divided by 0.78, the median ratio of the liquids' measured tensions to the calculated surface energies. On 46 pairs, changes were 0.73 J/m² off, against 0.84 for predicting none, but changes of substrate alone were no better than predicting none, and Fe, Co and Ni on silica came out about 1 J/m² too low. So the least change is supported only for a change of metal. A single contact angle, fitted to all pairs, does better, at 0.60. Pairs that reacted in the laboratory were left out, though some are allowed here, such as Ti on MgO. The angle was not scored, and the height and the barrier are unchecked. Three pairs that were found later, on Y₂O₃ and BaTiO₃, were missed by 0.4 to 0.6 J/m², and leave those figures nearly as they are. Only 16 of the listed crystals were compared, so the rest are unchecked, as are films of Sb, Bi and compounds.", "properties": {"work of adhesion": {"bar": "missed, with an error in a change of 0.73 J/m² where at most 0.45 was allowed, and 73% of signs right where 80% were needed", "least_change_taken_as_resolved": "0.8 J/m²"}}, "failed": {"a work of adhesion's change between two substrates": "an error in a change of 0.68 J/m², against a bar of 0.45 and 0.60 for predicting no change"}}, "known_limit": "The work to part is the strained film's, while the metal's surface energy is the unstrained one. The contact angle, the cap on the work of adhesion and any interface energy therefore mix the two, and may be biased where the strain changes the film's area by over 5%, as it does in this cell. The size of that bias wasn't calculated.", "warnings": ["A barrier below about 1 eV may be no barrier at all, since r²SCAN's Fermi level stops near its own conduction edge, which lies up to 0.8 eV below HSE06's.", "There is no Hubbard U, and no spin unless the metal is a magnet, so electrons that pass to the oxide's cations are poorly described."], "caution": "Some of these results are doubtful; see the notes after them.", "work_of_adhesion_J_per_m2": 0.65, "work_to_part_J_per_m2": 0.65, "work_to_part_before_sides_relax_J_per_m2": 0.99, "work_to_part_by_PET_MAD_J_per_m2": 0.59, "given_back_as_sides_relax_J_per_m2": {"film": 0.02, "ceramic": 0.33}, "contact_angle_degrees": 134, "metal_surface_energy_J_per_m2": 2.1, "ceramic_surface_energy_mean_of_both_faces_J_per_m2": 0.78, "first_layer_above_highest_ceramic_atom_angstrom": 1.71, "first_layer_to_nearest_ceramic_atom": {"Pd–W": {"least_angstrom": 3.71, "mean_angstrom": 4.19, "film_atoms": 8, "film_atoms_near_the_least": 4, "near_means_within_angstrom": 0.35}, "Pd–O": {"least_angstrom": 2.17, "mean_angstrom": 2.84, "film_atoms": 8, "film_atoms_near_the_least": 4, "near_means_within_angstrom": 0.35}}, "in_the_top_angstrom_of_a_cell_of_the_bare_face": "2 O", "area_angstrom2": 56.6, "film_principal_strains": [-0.0211, -0.0451], "angle_as_laid_between_film_shortest_in_plane_bond_and_face_shortest_repeat_degrees": 45.7, "k_mesh": [4, 3, 1], "electron_barrier_with_HSE06_edges_eV": 0.11, "ceramic_HSE06_gap_on_its_mesh_eV": 3.1, "barrier_range_over_the_middle_atoms_eV": 0.4, "barrier_definition": "The bulk's HSE06 conduction edge, lined up on the electrostatic potential at the slab's middle atoms, less the slab's r²SCAN+rVV10 Fermi level. The range is the span of those atoms' line-ups. That span is between single sites of a thin, relaxed slab, and isn't the mean's error. In 173 test designs the innermost atoms alone moved the mean by at most about 0.25 eV.", "bulk_HSE06_and_r2SCAN_edges_seconds_on_16_CPUs": 1172, "crystals": ["WO₃ is indexed in P21/c, with a = 7.277 Å, b = 7.432 Å, c = 10.402 Å, β = 132.9°, as DFT relaxed it. It started from the Crystallography Open Database's entry 2106382, which PET-MAD relaxed first."], "structure_relaxed_by_PET_MAD": {"cell_angstrom": [[0.0, 7.432, 0.0], [-7.619, 0.0, 0.0], [0.0, 0.0, 35.148]], "elements": ["W", "W", "O", "O", "O", "O", "O", "O", "O", "O", "O", "O", "O", "O", "W", "W", "W", "W", "O", "O", "O", "O", "O", "O", "O", "O", "O", "O", "O", "O", "W", "W", "W", "W", "O", "O", "O", "O", "O", "O", "O", "O", "O", "O", "O", "O", "W", "W", "W", "W", "O", "O", "O", "O", "O", "O", "O", "O", "O", "O", "O", "O", "W", "W", "Pd", "Pd", "Pd", "Pd", "Pd", "Pd", "Pd", "Pd", "Pd", "Pd", "Pd", "Pd", "Pd", "Pd", "Pd", "Pd", "Pd", "Pd", "Pd", "Pd", "Pd", "Pd", "Pd", "Pd", "Pd", "Pd", "Pd", "Pd", "Pd", "Pd", "Pd", "Pd"], "positions_angstrom": [[-3.199, 3.783, 7.18], [-3.421, 0.087, 7.182], [-3.081, 5.615, 7.352], [-3.549, 0.102, 5.5], [-3.116, 3.643, 5.501], [-3.531, 1.896, 7.521], [-4.948, 3.947, 8.006], [-5.064, 7.19, 8.013], [-1.636, 0.184, 7.977], [-1.534, 3.516, 8.002], [-1.716, 5.498, 9.701], [-7.039, 3.962, 9.605], [-7.199, 7.054, 9.626], [-5.478, 1.789, 9.605], [-1.616, 7.284, 9.821], [-5.035, 3.512, 9.832], [-5.47, 7.227, 9.907], [-1.115, 3.585, 9.886], [-4.997, 5.517, 10.19], [-3.28, 3.38, 10.058], [-3.351, 0.192, 10.033], [-1.067, 1.796, 10.076], [-1.172, 7.16, 11.707], [-1.157, 3.978, 11.703], [-5.533, 3.433, 11.713], [-5.512, 0.277, 11.705], [-5.001, 5.64, 13.18], [-3.254, 0.377, 13.228], [-3.35, 3.508, 13.229], [-1.046, 1.931, 13.272], [-5.446, 3.93, 13.497], [-1.131, 0.16, 13.502], [-1.663, 3.876, 13.569], [-4.968, 0.214, 13.574], [-1.734, 5.644, 13.814], [-7.063, 7.242, 13.863], [-7.156, 4.077, 13.864], [-5.398, 1.924, 13.896], [-4.855, 4.004, 15.406], [-4.864, 7.168, 15.408], [-1.674, 0.28, 15.414], [-1.64, 3.453, 15.418], [-1.574, 5.549, 17.066], [-7.045, 3.847, 16.974], [-7.121, 7.245, 16.963], [-5.275, 1.84, 16.986], [-1.622, 7.369, 17.198], [-4.94, 3.626, 17.18], [-5.369, 7.32, 17.202], [-1.167, 3.629, 17.216], [-5.072, 5.554, 17.556], [-3.219, 3.535, 17.568], [-3.334, 0.136, 17.581], [-1.168, 1.828, 17.5], [-1.076, 7.205, 19.15], [-0.992, 3.973, 19.156], [-5.502, 3.446, 19.137], [-5.588, 0.302, 19.123], [-6.76, 5.628, 19.979], [-7.178, 7.378, 21.854], [-6.931, 3.784, 21.856], [-7.415, 1.908, 20.109], [-7.01, 3.813, 20.067], [-7.161, 0.092, 20.065], [-5.979, 10.232, 23.559], [-4.138, 8.36, 23.643], [-9.94, 10.24, 23.628], [-8.012, 8.452, 23.566], [-6.042, 6.505, 23.559], [-4.122, 12.13, 23.625], [-9.883, 6.551, 23.627], [-8.042, 12.094, 23.563], [-6.087, 12.108, 25.632], [-4.181, 10.257, 25.65], [-9.857, 12.106, 25.643], [-7.968, 10.231, 25.624], [-6.075, 8.399, 25.63], [-4.187, 6.526, 25.648], [-9.874, 8.386, 25.659], [-7.962, 6.532, 25.632], [-6.073, 10.248, 27.702], [-4.168, 8.39, 27.702], [-9.883, 10.248, 27.702], [-7.978, 8.39, 27.702], [-6.073, 6.532, 27.702], [-4.168, 12.106, 27.702], [-9.883, 6.532, 27.702], [-7.978, 12.106, 27.702], [-6.073, 12.106, 29.648], [-4.168, 10.248, 29.648], [-9.883, 12.106, 29.648], [-7.978, 10.248, 29.648], [-6.073, 8.39, 29.648], [-4.168, 6.532, 29.648], [-9.883, 8.39, 29.648], [-7.978, 6.532, 29.648]]}, "structure_relaxed_by_DFT": {"cell_angstrom": [[0.0, 7.432, 0.0], [-7.619, 0.0, 0.0], [0.0, 0.0, 35.148]], "elements": ["W", "W", "O", "O", "O", "O", "O", "O", "O", "O", "O", "O", "O", "O", "W", "W", "W", "W", "O", "O", "O", "O", "O", "O", "O", "O", "O", "O", "O", "O", "W", "W", "W", "W", "O", "O", "O", "O", "O", "O", "O", "O", "O", "O", "O", "O", "W", "W", "W", "W", "O", "O", "O", "O", "O", "O", "O", "O", "O", "O", "O", "O", "W", "W", "Pd", "Pd", "Pd", "Pd", "Pd", "Pd", "Pd", "Pd", "Pd", "Pd", "Pd", "Pd", "Pd", "Pd", "Pd", "Pd", "Pd", "Pd", "Pd", "Pd", "Pd", "Pd", "Pd", "Pd", "Pd", "Pd", "Pd", "Pd", "Pd", "Pd", "Pd", "Pd"], "positions_angstrom": [[-3.199, 3.783, 7.18], [-3.421, 0.087, 7.182], [-3.081, 5.615, 7.352], [-3.549, 0.102, 5.5], [-3.116, 3.643, 5.501], [-3.531, 1.896, 7.521], [-4.948, 3.947, 8.006], [-5.064, 7.19, 8.013], [-1.636, 0.184, 7.977], [-1.534, 3.516, 8.002], [-1.716, 5.498, 9.701], [-7.039, 3.962, 9.605], [-7.199, 7.054, 9.626], [-5.478, 1.789, 9.605], [-1.616, 7.284, 9.821], [-5.035, 3.512, 9.832], [-5.47, 7.227, 9.907], [-1.115, 3.585, 9.886], [-4.997, 5.517, 10.19], [-3.28, 3.38, 10.058], [-3.351, 0.192, 10.033], [-1.067, 1.796, 10.076], [-1.172, 7.16, 11.707], [-1.157, 3.978, 11.703], [-5.533, 3.433, 11.713], [-5.512, 0.277, 11.705], [-5.001, 5.64, 13.18], [-3.254, 0.377, 13.228], [-3.35, 3.508, 13.229], [-1.046, 1.931, 13.272], [-5.446, 3.93, 13.497], [-1.131, 0.16, 13.502], [-1.663, 3.876, 13.569], [-4.968, 0.214, 13.574], [-1.74, 5.654, 13.787], [-7.058, 7.23, 13.841], [-7.164, 4.088, 13.84], [-5.412, 1.931, 13.876], [-4.881, 4.011, 15.382], [-4.854, 7.175, 15.382], [-1.654, 0.289, 15.388], [-1.65, 3.466, 15.392], [-1.61, 5.571, 17.026], [-7.058, 3.896, 16.99], [-7.115, 7.24, 16.981], [-5.297, 1.853, 16.941], [-1.633, 7.42, 17.209], [-4.933, 3.658, 17.191], [-5.366, 7.363, 17.2], [-1.184, 3.687, 17.216], [-5.028, 5.567, 17.51], [-3.214, 3.518, 17.56], [-3.346, 0.196, 17.574], [-1.163, 1.848, 17.451], [-1.118, 7.224, 19.116], [-1.054, 3.979, 19.142], [-5.471, 3.469, 19.098], [-5.537, 0.298, 19.116], [-6.796, 5.62, 19.864], [-7.17, 7.392, 21.781], [-6.949, 3.788, 21.784], [-7.394, 1.905, 19.987], [-7.034, 3.782, 20.004], [-7.149, 0.06, 20.001], [-6.018, 10.213, 23.471], [-4.146, 8.378, 23.522], [-9.929, 10.251, 23.522], [-8.04, 8.43, 23.479], [-6.04, 6.513, 23.465], [-4.154, 12.114, 23.522], [-9.909, 6.531, 23.52], [-8.037, 12.117, 23.476], [-6.089, 12.109, 25.528], [-4.184, 10.252, 25.548], [-9.879, 12.105, 25.545], [-7.984, 10.236, 25.527], [-6.083, 8.398, 25.526], [-4.191, 6.532, 25.544], [-9.886, 8.384, 25.551], [-7.979, 6.528, 25.528], [-6.08, 10.248, 27.575], [-4.176, 8.389, 27.575], [-9.89, 10.248, 27.575], [-7.985, 8.389, 27.575], [-6.08, 6.531, 27.575], [-4.176, 12.106, 27.575], [-9.89, 6.531, 27.575], [-7.985, 12.106, 27.575], [-6.08, 12.106, 29.521], [-4.176, 10.248, 29.521], [-9.89, 12.106, 29.521], [-7.985, 10.248, 29.521], [-6.08, 8.389, 29.521], [-4.176, 6.531, 29.521], [-9.89, 8.389, 29.521], [-7.985, 6.531, 29.521]]}, "notes_on_the_results": {"warnings": ["The ceramic's top, from which the height is taken, is at its highest O, and 0.21 Å above the bare face's. Of the atoms in its outer 1 Å, 2 of 2 O have risen by 0.21 Å."]}, "run_times": ["search of a film's placings with PET-MAD (96 atoms): 59 s on 16 vCPUs (Intel Xeon).", "r²SCAN+rVV10 relaxation of a slab, 5 runs (32 to 96 atoms): 68 to 378 s each on 16 vCPUs (AMD EPYC, Intel Xeon).", "r²SCAN+rVV10 levels of a slab (96 atoms): 90 s on 16 vCPUs (AMD EPYC)."]}